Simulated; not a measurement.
{"formula": "Sr3Ag2Zn9", "space_group": "Immm", "property": "orbital make-up of the electronic states", "method": {"name": "r²SCAN, with Löwdin's projections of the states", "program": "our DFT code", "known_error": "In our tests on 61 crystals, our DFT code and VASP agreed within 0.05 eV on a centre and 1 point on a share nine times in ten, but another choice of orbitals often changes a share by 10 to 60% of itself, and typically moves a centre by 0.1 eV, or by 0.3 for an early metal's d and 0.7 for a metal's p."}, "notes": ["Our DFT code projects the states on free atoms' orbitals, made orthogonal by Löwdin's method, and our own script averages over energy, so counts and shares are approximate.", "A shell's centre is the mean energy of the middle 80% of its filled states, over all its element's atoms, and its marks are the means around their 10% and 90% points. Its count includes its share of the bonds, so a formally empty shell has one too.", "In our tests against measurement (in arXiv:1505.05245 and arXiv:2007.11150), r²SCAN put the d states of Zn and Cd 1.6 to 3.2 eV too high.", "Energies are from the Fermi level, and states are counted down to −12 eV, or −17 for Zn 3d. A shell may have gaps between its marks, so its centre is a mean and needn't be a level. Weight in a distant band can pull a mark far out, and the centre too.", "Densities of states are of both spins, and are converged to about 5%, except beside narrow peaks and in dips. Those at the Fermi level are averaged over about 0.1 eV, so beside a steep edge they take in its tail.", "The empty d shell of Sr is projected on for the shares, and not for the counts.", "The d shell of Sr is wide enough to take in part of the neighbours' states, so its weight at the Fermi level can be too high."], "caution": "Some of these results are doubtful; see the notes after them.", "values": {"filled_shells": {"Ag 4d": {"electrons_per_atom": 9.9, "centre_eV": -5.05, "lower_mark_eV": -5.9, "upper_mark_eV": -4.3}, "Zn 3d": {"electrons_per_atom": 10.0, "centre_eV": -7.41, "lower_mark_eV": -7.8, "upper_mark_eV": -7.0}}, "states_at_the_fermi_level_per_eV_per_atom": 0.38, "mean_states_per_eV_per_atom_in_ranges_from_the_fermi_level": {"−1.5 to 0 eV": 0.39, "−0.3 to 0 eV": 0.43, "0 to 0.3 eV": 0.34, "0 to 1.5 eV": 0.39}, "shares_at_the_fermi_level_percent": {"Sr 4d": 37, "Ag 4d": 1, "Zn 3d": 1, "the rest": 60}, "states_at_the_fermi_level_per_eV_per_atom_of_its_element": {"Sr 4d": 0.66, "Ag 4d": 0.037, "Zn 3d": 0.006}}, "structure": {"cell": {"a": 4.511, "b": 9.176, "c": 13.663}, "sites": [["Sr", "2a", 0, 0, 0], ["Sr", "4i", 0, 0, 0.2974], ["Ag", "4h", 0, 0.1985, 0.5], ["Zn", "2d", 0.5, 0, 0.5], ["Zn", "8l", 0, 0.2877, 0.1283], ["Zn", "8l", 0, 0.3522, 0.333]], "relaxed_in": "r²SCAN", "starting_structure": "a calculated one from the Alexandria database"}, "ground_state": {"method": "r²SCAN", "program": "our DFT code", "energy_above_hull_meV_per_atom": 49, "magnetic_order": "none"}, "notes_on_the_results": {"notes": ["Within 1.5 eV of the Fermi level the density of states, per eV and atom and averaged over about 0.1 eV, is highest (0.51) at −0.40 eV. Within 1.5 eV of the Fermi level it is lowest (0.28) at the lower end of that range.", "The rest of the states lies in shells that aren't named, such as most elements' outer s, or in no orbital, as between the atoms. At the Fermi level it is so large that the named shells are a poor description. Most metals' empty p shells aren't projected on, so their neighbours' counts and shares take in part of that weight."]}, "run_times": {"this_property": ["Our DFT code, r²SCAN single point with density of states, 2 runs (14 atoms, 9×9×9 k-mesh, 16×16×16 k-mesh for the density of states): 2.0 to 2.6 min each on 16 vCPUs (AMD EPYC).", "Of these, the runs added for the analysis of the shells (methods run: r²SCAN) used 41 vCPU-minutes.", "Of these, the runs added for the analysis of the Fermi level (methods run: r²SCAN) used 32 vCPU-minutes.", "A calculation may also rest on runs that weren't added for it."]}}